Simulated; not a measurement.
{"series": "Permittivity and gap: rutile TiO₂ with 2 Y for Ti and 1 O vacancy in 8 formula units, in the lowest arrangement found, as a (hkl) film clamped to the lattice of MoO₂", "what_changes": "the film's plane", "about": "These values are gathered from the members' own records, and the series may have further members that aren't given here. A pair of members is compared in the methods that have both. The methods disagree on it if two put it in opposite orders, each by more than any stated margin, and it's otherwise too close to tell if one is within that margin. Signs are counted likewise. A percentage is null where the mean size is within the margin. Agreement between methods doesn't show that they're right.", "quantities": [{"quantity": "1000 over the static permittivity normal to the film", "methods_and_checks": ["DFT in VASP at 0 K, in small ordered cells, from structures that the learned potential PET-MAD proposed. Each functional has its own relaxations. A ferroelectric cell's permittivity is that of one frozen domain. So a dopant or strain that makes it more polar can lower it here, and yet raise it at room temperature, by bringing the Curie point nearer. No such permittivity has a check against measurements. Of the checks against measurements that bear on such cells, r²SCAN+rVV10 passed 1 and missed 4, as the members' records say. It missed the check of changes with doping and alloying. A doped cell is one arrangement in one shape of cell, either of which can decide the sign of a change. Undoped rutile TiO₂ is much too soft here. Its permittivity in r²SCAN+rVV10 is about 270 along a and 440 along c, against a measured 90 and 167 at room temperature, and 115 and 251 at 4 K (Samara and Peercy). So it probably turns polar too readily with strain or dopants. In PBEsol even the stress-free crystal distorts, by its vibration at (½, ½, ¼), which the real one doesn't."], "members": [{"member": "(101)", "note": "As the cell repeats, its added Y atoms form endless sheets of sites under 4.7 Å apart. By formal charges, its ions' shifts give a polarisation in µC/cm² of 10.4 in r²SCAN+rVV10, 10.1 in PBEsol and 9.5 in the LDA. Since the film keeps the shear of its dopants' order, lengths in its plane differ by up to 4.7% in r²SCAN+rVV10 from those of an unsheared film on that electrode, whose permittivity could differ by tens of percent. Its own record lists a doubt.", "r²SCAN+rVV10": 25.1, "PBEsol": 24.3, "LDA": 27.8}, {"member": "(110)", "note": "As the cell repeats, its added Y atoms form endless sheets of sites under 4.7 Å apart. Since the film keeps the shear of its dopants' order, lengths in its plane differ by up to 5.3% in r²SCAN+rVV10 from those of an unsheared film on that electrode, whose permittivity could differ by tens of percent. The rutile cell ends in another form in r²SCAN+rVV10 than in PBEsol and the LDA, so their values are for different structures, in which some distances differ by about 0.9 Å or more, even at one volume. Its own record lists a doubt.", "r²SCAN+rVV10": 78.9, "PBEsol": 97.2, "LDA": 99.0}], "agreement": {"margin": 0.7, "all methods": {"on_each_member's_sign": {"agree": 2, "disagree": 0}, "on_each_pair's_order": {"agree": 1, "disagree": 0}}, "PBEsol against r²SCAN+rVV10": {"on_each_member's_sign": {"agree": 2, "disagree": 0}, "on_each_pair's_order": {"agree": 1, "disagree": 0}, "mean_difference": 8.75, "mean_absolute_difference_as_percent_of_the_mean_size": 18.4, "mean_absolute_difference_in_changes_between_members_as_percent_of_their_mean_size": 35.5}, "LDA against r²SCAN+rVV10": {"on_each_member's_sign": {"agree": 2, "disagree": 0}, "on_each_pair's_order": {"agree": 1, "disagree": 0}, "mean_difference": 11.4, "mean_absolute_difference_as_percent_of_the_mean_size": 21.9, "mean_absolute_difference_in_changes_between_members_as_percent_of_their_mean_size": 32.3}}}, {"quantity": "1000 over the mean static permittivity", "methods_and_checks": ["DFT in VASP at 0 K, in small ordered cells, from structures that the learned potential PET-MAD proposed. Each functional has its own relaxations. A ferroelectric cell's permittivity is that of one frozen domain. So a dopant or strain that makes it more polar can lower it here, and yet raise it at room temperature, by bringing the Curie point nearer. No such permittivity has a check against measurements. Of the checks against measurements that bear on such cells, r²SCAN+rVV10 passed 1 and missed 4, as the members' records say. It missed the check of changes with doping and alloying. A doped cell is one arrangement in one shape of cell, either of which can decide the sign of a change. Undoped rutile TiO₂ is much too soft here. Its permittivity in r²SCAN+rVV10 is about 270 along a and 440 along c, against a measured 90 and 167 at room temperature, and 115 and 251 at 4 K (Samara and Peercy). So it probably turns polar too readily with strain or dopants. In PBEsol even the stress-free crystal distorts, by its vibration at (½, ½, ¼), which the real one doesn't."], "members": [{"member": "(101)", "note": "As the cell repeats, its added Y atoms form endless sheets of sites under 4.7 Å apart. By formal charges, its ions' shifts give a polarisation in µC/cm² of 10.4 in r²SCAN+rVV10, 10.1 in PBEsol and 9.5 in the LDA. Since the film keeps the shear of its dopants' order, lengths in its plane differ by up to 4.7% in r²SCAN+rVV10 from those of an unsheared film on that electrode, whose permittivity could differ by tens of percent. Its own record lists a doubt.", "r²SCAN+rVV10": 29.7, "PBEsol": 29.0, "LDA": 31.5}, {"member": "(110)", "note": "As the cell repeats, its added Y atoms form endless sheets of sites under 4.7 Å apart. Since the film keeps the shear of its dopants' order, lengths in its plane differ by up to 5.3% in r²SCAN+rVV10 from those of an unsheared film on that electrode, whose permittivity could differ by tens of percent. The rutile cell ends in another form in r²SCAN+rVV10 than in PBEsol and the LDA, so their values are for different structures, in which some distances differ by about 0.9 Å or more, even at one volume. Its own record lists a doubt.", "r²SCAN+rVV10": 45.5, "PBEsol": 26.8, "LDA": 27.8}], "agreement": {"margin": 0.4, "all methods": {"on_each_member's_sign": {"agree": 2, "disagree": 0}, "on_each_pair's_order": {"agree": 0, "disagree": 1}}, "PBEsol against r²SCAN+rVV10": {"on_each_member's_sign": {"agree": 2, "disagree": 0}, "on_each_pair's_order": {"agree": 0, "disagree": 1}, "mean_difference": -9.7, "mean_absolute_difference_as_percent_of_the_mean_size": 25.8, "mean_absolute_difference_in_changes_between_members_as_percent_of_their_mean_size": 113.9}, "LDA against r²SCAN+rVV10": {"on_each_member's_sign": {"agree": 2, "disagree": 0}, "on_each_pair's_order": {"agree": 0, "disagree": 1}, "mean_difference": -7.95, "mean_absolute_difference_as_percent_of_the_mean_size": 25.9, "mean_absolute_difference_in_changes_between_members_as_percent_of_their_mean_size": 123.4}}}, {"quantity": "the permittivity between fields of ±1 MV/cm normal to the film", "methods_and_checks": ["DFT in VASP at 0 K, in small ordered cells, from structures that the learned potential PET-MAD proposed. Each functional has its own relaxations. Of the checks against measurements that bear on such cells, r²SCAN+rVV10 passed none and missed 1, as the members' records say. A doped cell is one arrangement in one shape of cell, either of which can decide the sign of a change."], "members": [{"member": "(101)", "note": "As the cell repeats, its added Y atoms form endless sheets of sites under 4.7 Å apart. Since the film keeps the shear of its dopants' order, lengths in its plane differ by up to 4.7% in r²SCAN+rVV10 from those of an unsheared film on that electrode, whose permittivity could differ by tens of percent. Its own record lists a doubt.", "r²SCAN+rVV10": 39.7, "PBEsol": 41.0, "LDA": 35.8}, {"member": "(110)", "note": "As the cell repeats, its added Y atoms form endless sheets of sites under 4.7 Å apart. Since the film keeps the shear of its dopants' order, lengths in its plane differ by up to 5.3% in r²SCAN+rVV10 from those of an unsheared film on that electrode, whose permittivity could differ by tens of percent. The rutile cell ends in another form in r²SCAN+rVV10 than in PBEsol and the LDA, so their values are for different structures, in which some distances differ by about 0.9 Å or more, even at one volume. Its own record lists a doubt.", "r²SCAN+rVV10": 12.7, "PBEsol": 10.3, "LDA": 10.1}], "agreement": {"margin": 1.1, "all methods": {"on_each_member's_sign": {"agree": 2, "disagree": 0}, "on_each_pair's_order": {"agree": 1, "disagree": 0}}, "PBEsol against r²SCAN+rVV10": {"on_each_member's_sign": {"agree": 2, "disagree": 0}, "on_each_pair's_order": {"agree": 1, "disagree": 0}, "mean_difference": -0.55, "mean_absolute_difference_as_percent_of_the_mean_size": 7.1, "mean_absolute_difference_in_changes_between_members_as_percent_of_their_mean_size": 13.7}, "LDA against r²SCAN+rVV10": {"on_each_member's_sign": {"agree": 2, "disagree": 0}, "on_each_pair's_order": {"agree": 1, "disagree": 0}, "mean_difference": -3.25, "mean_absolute_difference_as_percent_of_the_mean_size": 12.4, "mean_absolute_difference_in_changes_between_members_as_percent_of_their_mean_size": 4.8}}}, {"quantity": "the gap, in eV", "methods_and_checks": ["DFT in VASP at 0 K, in small ordered cells, from structures that the learned potential PET-MAD proposed. Each functional has its own relaxations, but for the hybrids and any G₀W₀, which are on the r²SCAN+rVV10 structures. Of the checks against measurements that bear on such cells, HSE06 passed 1 and missed none, as the members' records say. A doped cell is one arrangement in one shape of cell, either of which can decide the sign of a change."], "members": [{"member": "(101)", "note": "As the cell repeats, its added Y atoms form endless sheets of sites under 4.7 Å apart. Since the film keeps the shear of its dopants' order, lengths in its plane differ by up to 4.7% in r²SCAN+rVV10 from those of an unsheared film on that electrode, whose permittivity could differ by tens of percent. Its own record lists a doubt.", "r²SCAN+rVV10": 2.97, "PBEsol": 2.59, "LDA": 2.56, "HSE06": 4.19, "dielectric-dependent hybrid": 4.29}, {"member": "(110)", "note": "As the cell repeats, its added Y atoms form endless sheets of sites under 4.7 Å apart. Since the film keeps the shear of its dopants' order, lengths in its plane differ by up to 5.3% in r²SCAN+rVV10 from those of an unsheared film on that electrode, whose permittivity could differ by tens of percent. The rutile cell ends in another form in r²SCAN+rVV10 than in PBEsol and the LDA, so their values are for different structures, in which some distances differ by about 0.9 Å or more, even at one volume. Its own record lists a doubt.", "r²SCAN+rVV10": 3.01, "PBEsol": 2.55, "LDA": 2.49, "HSE06": 4.22, "dielectric-dependent hybrid": 4.43}], "agreement": {"margin": 0.02, "all methods": {"on_each_member's_sign": {"agree": 2, "disagree": 0}, "on_each_pair's_order": {"agree": 0, "disagree": 1}}, "PBEsol against r²SCAN+rVV10": {"on_each_member's_sign": {"agree": 2, "disagree": 0}, "on_each_pair's_order": {"agree": 0, "disagree": 1}, "mean_difference": -0.42, "mean_absolute_difference_as_percent_of_the_mean_size": 14.0, "mean_absolute_difference_in_changes_between_members_as_percent_of_their_mean_size": 200.0}, "LDA against r²SCAN+rVV10": {"on_each_member's_sign": {"agree": 2, "disagree": 0}, "on_each_pair's_order": {"agree": 0, "disagree": 1}, "mean_difference": -0.465, "mean_absolute_difference_as_percent_of_the_mean_size": 15.6, "mean_absolute_difference_in_changes_between_members_as_percent_of_their_mean_size": 275.0}, "HSE06 against r²SCAN+rVV10": {"on_each_member's_sign": {"agree": 2, "disagree": 0}, "on_each_pair's_order": {"agree": 1, "disagree": 0}, "mean_difference": 1.22, "mean_absolute_difference_as_percent_of_the_mean_size": 40.6, "mean_absolute_difference_in_changes_between_members_as_percent_of_their_mean_size": 25.0}, "dielectric-dependent hybrid against r²SCAN+rVV10": {"on_each_member's_sign": {"agree": 2, "disagree": 0}, "on_each_pair's_order": {"agree": 1, "disagree": 0}, "mean_difference": 1.37, "mean_absolute_difference_as_percent_of_the_mean_size": 45.8, "mean_absolute_difference_in_changes_between_members_as_percent_of_their_mean_size": 250.0}}}]}